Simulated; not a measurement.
{"formula": "LuWO4Cl", "space_group": "P-1", "property": "band gap", "method": {"name": "HSE06, without phonons or spin–orbit coupling, but for the values that name the coupling", "program": "dft"}, "notes": ["HSE06's band edges were sought on its k-mesh, at points where the ground state's bands lie at or near their edges, and where its own levels pointed to a narrower gap. So a place that symmetry doesn't fix is usually taken from those bands, and is only rough.", "The change that spin–orbit coupling makes to the gap is from HSE06 made self-consistent with it.", "Coordinates of k are in the reciprocal axes of the conventional cell."], "values": {"band_gap_eV": 4.79, "gap_type": "indirect", "valence_top_at": "zone-boundary point k = (0, 0.5, 0)", "conduction_bottom_at": "zone-boundary point k = (0, 0, 0.5)", "least_direct_gap_eV": 5.06, "least_direct_gap_at": "near k = (0.24, −0.2, 0.03)", "band_gap_with_spin_orbit_eV": 4.77, "least_direct_gap_with_spin_orbit_eV": 5.02}, "structure": {"cell": {"a": 5.891, "b": 6.51, "c": 6.862, "alpha": 73.56, "beta": 76.96, "gamma": 70.64}, "sites": [["Lu", "2i", 0.2422, 0.2008, 0.3679], ["W", "2i", 0.3814, 0.3561, 0.7644], ["O", "2i", 0.0909, 0.5218, 0.701], ["O", "2i", 0.3594, 0.252, 0.0319], ["O", "2i", 0.4182, 0.4749, 0.3116], ["O", "2i", 0.4746, 0.1294, 0.6313], ["Cl", "2i", -0.0015, 0.0329, 0.7293]], "relaxed_in": "r²SCAN", "starting_structure": "a calculated one from the Materials Project"}, "ground_state": {"method": "r²SCAN", "program": "dft", "energy_above_hull_meV_per_atom": 0, "band_gap_eV": 3.87, "band_gap_with_spin_orbit_eV": 3.84, "magnetic_order": "none"}, "notes_on_the_results": {"on_the_method": {"known_error": "In our tests on 35 oxides of early transition metals to which it gave over 4 eV, HSE06's gap was always wider than the measured one, mostly an edge of absorption, by 1.0 eV on average."}}, "run_times": {"this_property": ["HSE06 single point with band energies, 2 runs (14 atoms): 12 s (18 k-points, bands at 2 k-points) and 22 s (24 k-points, bands at 8 k-points) on 16 vCPUs (AMD EPYC).", "HSE06+SOC single point with band energies (14 atoms, 18 k-points, bands at 2 k-points): 1.7 min on 16 vCPUs (AMD EPYC).", "Together these used 37 vCPU-minutes."]}}